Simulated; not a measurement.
{"film": "amorphous In–Ga–Zn oxide (In:Ga:Zn = 2:1:3)", "defect": "an oxygen vacancy", "method": "Plane-wave PAW DFT in VASP 6.6.1, with the potentials In_d, Ga_d_GW, Zn, O and H, at 450 eV, in a periodic amorphous cell of about 72 metal atoms, made self-consistent at the one k-point (¼, ¼, ¼). Each run begins with a rough one in PBEsol, which in a charged cell gives a BRMIX warning, as it starts from neutral atoms. Every run is a single point at a structure that r²SCAN relaxed in our DFT code, in a cell that a learned potential had quenched. A defect's structure is a minimum from a search about one site. It needn't be the lowest there, nor its charge the stable one. The cell has one defect for about 100 O, and a uniform background cancels any charge. Its O are matched to the perfect film's by the least movement, which also names any vacant site, and a distance from the defect is from the nearest of that site and its H. The O K edge is the absorption of X-rays by one O's 1s electron, in the dipole approximation, as the mean of three polarisations. The cell is made self-consistent, without spin, with a whole 1s electron or half of one taken from that O and from the cell, in the meta-GGA r²SCAN or LAK. With that density held, the empty levels are found at four special k-points. A line's energy is its level, plus the cost in total energy of the whole hole in the same functional, plus one constant for each method, which puts crystalline ZnO's highest peak at 537.6 eV, the median of seven published spectra, which span 1.1 eV. Lines are Gaussians, 1 eV wide at half height, and there are no vibrations or excitations of a second electron. Everything is for 528 to 548 eV. The edge is where the cross-section first reaches 0.25 Mb, the mean energy is weighted by it, and a peak is a maximum that stands out by 3% of the highest. An initial-state shift is the depth of r²SCAN's 1s level with no hole, less the mean in the perfect cell. For that, the levels of the half of the atoms that lie furthest from the defect are aligned with the perfect cell's. The O is the hydroxyl's, or at a vacancy the one within 4 Å whose level the vacancy changes most, up or down. It's compared with the O at the same site of the perfect film. A film's spectrum would be the mean over all its O. In, Ga and Zn count as bonded to O within 2.65, 2.35 and 2.5 Å, and to H within 2.45, 2.2 and 2.25, and H to O within 1.3.", "film's_making": "The film is modelled by 7 cubic, periodic and stoichiometric cells of 162 atoms, with no surface and no hydrogen of their own. A learned potential cooled each from a melt, at 10 K/ps from 1,900 to 700 K, at no pressure. 3 more of this film's cells were dropped for beginning to crystallise. r²SCAN relaxed the cells to zero pressure, though a cube keeps a shear stress of about 1 GPa, and aged them: it put a vacancy (neutral, and +2) or a proton at each O, or a hydride beside each metal atom, relaxed, undid that and relaxed again, and kept any form that was over 0.04 eV lower with no O–O or metal–metal bond. A wider search can still find lower ones. A sputtered or ALD film isn't made so, and its structure may differ.", "known_errors": "At three sites in r²SCAN with a whole hole, a 3×3×3 mesh in place of the four k-points changed the cross-section by 1% on average, and moved the edge and peaks by at most 0.1 eV, though a faint peak can come or go. No larger cell was tried, and no second code has repeated a spectrum.", "lab_check": "Six measured peaks of crystalline β-Ga₂O₃, In₂O₃ and Mg(OH)₂ were compared with our nearest ones. On the scale that we had fixed beforehand, from the highest peaks of ZnO and MgO, r²SCAN's with a whole hole were 1.0 eV off on average, or 30% of the peaks' spacing, which misses our bar of 15%. That matched different peaks of MgO, so after seeing the spectra we set the scale here on ZnO alone. On it the miss is 0.5 eV (15%) with a whole hole in either functional, which is no fresh test. Half a hole does as well on the oxides, but gives no separate first peak in the hydroxide. The heights weren't checked, and we found no measured spectrum of a film like these or of a defect.", "series": "O K edges: oxygen vacancies in amorphous In–Ga–Zn oxide (In:Ga:Zn = 2:1:3)", "cell": {"name": "cell 3, site 74", "atoms_with_no_defect": "In24 Ga12 Zn36 O90", "side_Å": 12.69, "film's_density_g/cm³": 6.06}, "charge": "0", "metals_about_the_vacant_site_in_the_perfect_film": "In2GaZn", "atoms_within_4_Å_of_the_defect_or_described_below,_by_their_numbers_in_this_cell,_xyz_in_Å": "the vacant site: 0.00 0.00 0.00; In 9: 1.62 0.27 0.46; Zn 54: -0.79 1.62 0.54; Ga 26: -0.73 -1.19 1.62; O 73: -1.23 0.66 2.24; In 0: 0.61 0.33 -2.66; O 93: 2.19 -0.60 -1.67; O 152: -2.43 1.71 -0.40; O 90: -0.04 -2.88 0.96; O 105: 2.68 -1.45 1.03; O 115: -1.12 -0.72 -2.98; O 143: 1.92 1.32 2.39; O 137: -2.54 -1.64 1.45; O 117: 0.29 -1.34 3.17; O 132: 2.90 1.89 -0.11; O 155: 0.02 3.28 1.13; O 119: -0.02 2.31 -2.74; Zn 69: 0.28 1.28 3.44; Zn 51: 3.16 -2.04 -0.68; Ga 30: -1.25 -2.53 -2.73; Zn 62: -3.49 -1.87 -0.22", "O": "atom 73", "is": "the most changed O within 4 Å", "neighbours_(and_how_many_O_each_metal_has)": "Zn at 1.93 Å (4 O), Zn at 2.01 Å (3 O), Ga at 2.02 Å (4 O), Zn at 2.02 Å (4 O)", "from_the_defect_Å": 2.64, "in_the_perfect_film": "Zn at 1.90 Å (4 O), Zn at 1.98 Å (4 O), Zn at 2.00 Å (4 O), Ga at 2.11 Å (5 O)", "moved_from_there_Å": 0.08, "initial-state_shift_in_r²SCAN_eV": 0.29, "of_which_the_change_from_the_perfect_film_eV": 0.42, "absorption_in_the_perfect_film": {"cross-section_in_Mb_at_every_0.5_eV_from_528_eV": {"r²SCAN, whole hole": "0.00 0.00 0.00 0.00 0.00 0.01 0.05 0.13 0.25 0.42 0.58 0.71 0.85 0.92 0.91 0.82 0.77 0.75 0.74 0.82 0.89 0.83 0.73 0.64 0.61 0.59 0.53 0.49 0.49 0.47 0.41 0.43 0.47 0.44 0.37 0.34 0.34 0.35 0.34 0.34 0.36", "r²SCAN, half a hole": "0.00 0.00 0.00 0.00 0.02 0.05 0.10 0.17 0.28 0.41 0.54 0.69 0.80 0.86 0.87 0.88 0.94 0.92 0.83 0.87 1.00 1.01 0.88 0.79 0.83 0.79 0.69 0.66 0.65 0.56 0.54 0.57 0.55 0.48 0.44 0.43 0.43 0.41 0.39 0.40 0.42", "LAK, whole hole": "0.00 0.00 0.00 0.00 0.00 0.02 0.07 0.15 0.27 0.43 0.58 0.71 0.82 0.87 0.87 0.80 0.74 0.72 0.71 0.79 0.85 0.79 0.69 0.61 0.59 0.58 0.51 0.48 0.47 0.45 0.40 0.42 0.45 0.42 0.36 0.33 0.34 0.35 0.33 0.34 0.36"}, "peaks_in_eV_(and_Mb)": {"r²SCAN, whole hole": "534.6 (0.93), 538.0 (0.89), 544.0 (0.47)", "r²SCAN, half a hole": "536.2 (0.96), 538.3 (1.03), 540.1 (0.84), 543.6 (0.58)", "LAK, whole hole": "534.7 (0.88), 537.9 (0.85), 544.0 (0.45)"}, "edge_eV": {"r²SCAN, whole hole": 532.0, "r²SCAN, half a hole": 531.87, "LAK, whole hole": 531.91}, "mean_energy_eV": {"r²SCAN, whole hole": 538.78, "r²SCAN, half a hole": 539.06, "LAK, whole hole": 538.75}}, "absorption_with_the_defect": {"cross-section_in_Mb_at_every_0.5_eV_from_528_eV": {"r²SCAN, whole hole": "0.00 0.00 0.00 0.00 0.00 0.03 0.11 0.25 0.37 0.43 0.51 0.61 0.72 0.81 0.90 0.91 0.88 0.86 0.80 0.71 0.60 0.55 0.56 0.57 0.60 0.65 0.66 0.61 0.60 0.60 0.54 0.49 0.45 0.41 0.38 0.35 0.34 0.33 0.33 0.31 0.33", "r²SCAN, half a hole": "0.00 0.00 0.00 0.01 0.04 0.11 0.22 0.34 0.39 0.45 0.51 0.59 0.68 0.81 0.95 0.97 1.02 1.05 0.96 0.82 0.72 0.67 0.63 0.64 0.72 0.82 0.80 0.77 0.79 0.75 0.68 0.61 0.53 0.48 0.45 0.43 0.42 0.40 0.37 0.38 0.39", "LAK, whole hole": "0.00 0.00 0.00 0.00 0.01 0.05 0.14 0.28 0.37 0.43 0.51 0.61 0.71 0.79 0.88 0.89 0.84 0.81 0.75 0.66 0.57 0.52 0.53 0.55 0.58 0.63 0.64 0.59 0.58 0.57 0.51 0.47 0.43 0.40 0.37 0.35 0.34 0.33 0.32 0.31 0.33"}, "peaks_in_eV_(and_Mb)": {"r²SCAN, whole hole": "535.3 (0.92), 540.8 (0.66)", "r²SCAN, half a hole": "536.4 (1.05), 540.6 (0.82)", "LAK, whole hole": "535.2 (0.90), 540.8 (0.64)"}, "edge_eV": {"r²SCAN, whole hole": 531.52, "r²SCAN, half a hole": 531.12, "LAK, whole hole": 531.39}, "mean_energy_eV": {"r²SCAN, whole hole": 538.82, "r²SCAN, half a hole": 538.98, "LAK, whole hole": 538.77}}, "change_from_the_perfect_film_eV": {"edge": {"r²SCAN, whole hole": -0.49, "r²SCAN, half a hole": -0.75, "LAK, whole hole": -0.52}, "mean energy": {"r²SCAN, whole hole": 0.03, "r²SCAN, half a hole": -0.08, "LAK, whole hole": 0.02}}, "run_times": ["r²SCAN ground state, with core levels and field gradients, in VASP, 2 runs (161 to 162 atoms): 637 to 681 s each on 16 vCPUs (Intel Xeon).", "r²SCAN single point with a core hole, and its absorption at that density, in VASP, 2 runs (161 to 162 atoms): 1,696 to 2,161 s each on 16 vCPUs (Intel Xeon).", "r²SCAN single point with half a core hole, and its absorption at that density, in VASP, 2 runs (161 to 162 atoms): 1,919 to 4,233 s each on 16 vCPUs (AMD EPYC, Intel Xeon).", "LAK single point with a core hole, and its absorption at that density, in VASP, 2 runs (161 to 162 atoms): 2,040 to 2,148 s each on 16 vCPUs (AMD EPYC, Intel Xeon).", "LAK ground state, with core levels and field gradients, in VASP, 2 runs (161 to 162 atoms): 787 to 962 s each on 16 vCPUs (AMD EPYC, Intel Xeon)."]}